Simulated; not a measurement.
{"formula": "NiAuBi", "space_group": "F-43m", "property": "relaxed structure and formation energy", "method": {"name": "r²SCAN", "program": "dft", "known_error": "On compounds other than oxides and halides in our tests, it missed measured formation enthalpies by 0.06 eV per atom and volumes by 1.6% on average. Its competing phases and elements may have used any of our builds. Put on one zero, their energies agreed within 0.13 meV per atom in nine of ten, but about one magnetic run in fifty ended in another state."}, "notes": ["A learned potential took the relaxation's first steps, and DFT finished it. No distortion of lower symmetry was looked for, except any that an order of spins or orbitals brings, so the crystal may be unstable against one.", "The values with spin–orbit coupling rest on a further run, with no atom moved. All the others leave it out. In our tests on four compounds of Pb, formation energies lay 0.12 eV per atom below measured enthalpies on average without the coupling, and 0.03 below with it.", "The hull is built from a list of measured and predicted phases of these elements, in the same method. Most of those were relaxed by a learned potential and then loosely by DFT, which in a few left the potential's cell as it was.", "In our tests the cohesive energies of 22 transition metals missed by 0.4 eV per atom on average, and a compound carries its elements' errors in proportion.", "Without spin–orbit coupling, which lowers free atoms of Tl, Pb, Bi and Po, the cohesive energy is too high.", "The states at the Fermi level are averaged over about 0.1 eV.", "The formation energy is relative to ferromagnetic fcc Ni, fcc Au and rhombohedral Bi.", "Our list of phases has no other structure of this formula, so none was compared."], "values": {"formation_energy_eV_per_atom": 0.06, "energy_above_hull_meV_per_atom": 68, "cohesive_energy_eV_per_atom": 3.39, "band_gap_eV": 0.0, "states_at_fermi_level_per_eV_per_atom": 0.43, "unenhanced_sommerfeld_coefficient_mJ_per_K2_per_mol_of_atoms": 1.01, "density_g_per_cm3": 13.0, "volume_Å3_per_atom": 19.79, "magnetic_order": "none", "formation_energy_with_spin_orbit_eV_per_atom": 0.124, "band_gap_with_spin_orbit_eV": 0.0, "states_at_fermi_level_with_spin_orbit_per_eV_per_atom": 0.47, "dimensions_of_bonding": 3, "is_polar": false, "nearest_neighbours_Å": {"Ni–Au": 2.68, "Ni–Bi": 2.68}, "neighbours": {"Ni": "4 Bi at 2.68 Å and 4 Au at 2.68 Å", "Au": "4 Ni at 2.68 Å and 6 Bi at 3.10 Å", "Bi": "4 Ni at 2.68 Å and 6 Au at 3.10 Å"}, "lowest_mixture_of_other_formulas": [{"formula": "AuBi", "space_group": "P6_3/mmc", "share_of_atoms": 0.667, "formation_energy_eV_per_atom": -0.012, "structure_is_from": "Alexandria"}, {"formula": "Ni", "share_of_atoms": 0.333}], "energy_above_that_mixture_meV_per_atom": 68}, "structure": {"cell": {"a": 6.193}, "sites": [["Ni", "4a", 0, 0, 0], ["Au", "4c", 0.25, 0.25, 0.25], ["Bi", "4d", 0.75, 0.75, 0.75]], "relaxed_in": "r²SCAN", "before_relaxation": {"source": "a calculated one from the Alexandria database", "space_group": "F-43m", "cell": {"a": 6.263}, "sites": [["Ni", "4a", 0, 0, 0], ["Au", "4c", 0.25, 0.25, 0.25], ["Bi", "4d", 0.75, 0.75, 0.75]]}}, "notes_on_the_results": {"notes": ["No lower state came from starting with parallel or opposed spins."]}, "run_times": {"relaxation_and_ground_state": ["The learned potential PET-OMat, first guess at the structure, which DFT may not use (3 atoms): 8 s on 4 vCPUs (AMD EPYC).", "r²SCAN single point, 7 runs: from 4 s (3 atoms, 8×8×8 k-mesh, light settings) to 15 s (6 atoms, 256 k-points, spin-polarised, light settings) on 4 vCPUs, summing to 62 s.", "r²SCAN relaxation, 2 runs (3 atoms, 4 steps): 8 s (9×9×9 k-mesh) and 15 s (15×15×15 k-mesh) on 4 vCPUs.", "r²SCAN single point with band energies (3 atoms, 9×9×9 k-mesh, bands at 132 k-points): 9 s on 4 vCPUs (AMD EPYC).", "r²SCAN single point with density of states (3 atoms, 13×13×13 k-mesh): 11 s on 4 vCPUs (Intel Xeon).", "r²SCAN+SOC single point with density of states (3 atoms, 13×13×13 k-mesh): 29 s on 4 vCPUs (AMD EPYC).", "Together these used 9.5 vCPU-minutes."]}}